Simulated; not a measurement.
{"formula": "Ba2AsSe3Br", "space_group": "Pnma", "property": "point defect", "of": {"defect": "interstitial H"}, "method": {"name": "HSE06 supercell at one k-point, with the atoms held where r²SCAN+rVV10 left them after a search in PBEsol, and corrected for its size", "program": "VASP 6.6.1, with our DFT code for the band gap and the permittivities, and pydefect 0.10.1 for the correction", "known_error": "This sort of defect wasn't checked systematically, but donors' levels deeper than 0.1 eV were 0.3 eV from measured ones on average, and anion vacancies' 0.5 eV; it binds localised holes less deeply than our study in r²SCAN, by up to 2 eV in the widest gaps."}, "notes": ["Charges from +1 to −1 were calculated, in a supercell of 56 atoms whose images lie 12.3 Å apart. There, at one mean-value k-point, away from Γ, VASP relaxed eleven defect structures with PBEsol, and then, with r²SCAN+rVV10, the best at each charge that the defect held. A relaxation stops, often at its first step in the second functional, once it is predicted to gain under 4 meV more in the first or 8 meV in the second, and that gain is counted. One that runs out of steps may have up to 50 meV left. The size correction (after Kumagai and Oba) uses a static permittivity of 9 to 25 by axis.", "Only its likeliest places were calculated, so a lower one may have been missed. Only the nearest neighbours are listed, so longer bonds may be left out.", "The remaining notes are on the crystal's structure and ground state.", "The gap in r²SCAN+rVV10 is typically 20 to 30% too narrow, by our tests."], "caution": "Some of these results are doubtful; see the notes after them.", "values": {"host_band_gap_eV": 2.59, "stable_charges": [1, -1], "further_charges_may_be_stable": true, "transition_levels": [{"charges": "+1/-1", "above_valence_band_eV": 1.37, "below_conduction_band_eV": 1.22}]}, "structure": {"cell": {"a": 12.281, "b": 7.091, "c": 9.993}, "sites": [["Ba", "4c", 0.1291, 0.25, 0.1421], ["Ba", "4c", 0.1592, 0.25, 0.6901], ["As", "4c", 0.4117, 0.25, 0.9715], ["Se", "4c", 0.395, 0.25, 0.2089], ["Se", "8d", 0.209, 0.0017, 0.4175], ["Br", "4c", 0.4479, 0.25, 0.6081]], "relaxed_in": "r²SCAN+rVV10", "starting_structure": "a calculated one from the Open Quantum Materials Database"}, "ground_state": {"method": "r²SCAN+rVV10", "program": "our DFT code", "energy_above_hull_meV_per_atom": 0, "magnetic_order": "none"}, "notes_on_the_results": {"notes": ["VASP then ran HSE06 on five of the defect's structures and on the perfect cell, with the atoms held. Those are the states that were stable in r²SCAN or might become so, and the hybrid hasn't tested any other charge. The valence-band top is the perfect cell's highest level, moved by r²SCAN's step from its k-point to the true top, and the gap of 2.6 eV is HSE06's by our DFT code.", "As the Fermi level rises through the gap, the defect's charge goes from +1 to −1. (+1/−1) lies 1.37 eV above the valence-band top and 1.22 eV below the conduction-band bottom. It takes more than one electron at once, but there the charge 0 lies 0.01 eV higher, so near that a negative U isn't shown.", "Counting from the valence-band top, the study from r²SCAN+rVV10's energies, in the same gap, has (+1/0) at 1.24 eV; (0/−1) at 1.34 eV. That study's energy at a charge of 0 isn't plain r²SCAN's, whose self-interaction tends to spread a carrier. The trapped hole's energy is taken from its orbital, as calculated in the same structure without that carrier.", "At a charge of +1, it has 1 Se at 1.59 Å. At a charge of −1, it has 1 Se at 1.54 Å, and one As atom has moved 1.2 Å away from it.", "With self-interaction taken out, the study in r²SCAN traps a hole 1.34 eV from the valence-band top, at a charge of 0. Methods can differ by half an eV or more on such a carrier, even on one structure.", "In r²SCAN+rVV10 the lowest state at a charge of −1 came from the proton's own structure, and lies 0.09 eV below the best from the other starting structures. From +1 to that state the H stays bonded to Se, and one As–Se bond lengthens from 2.44 to 3.63 Å.", "HSE06 often makes so wide a gap too narrow, by a few tenths of an eV or, in the widest, by over 2 eV, so levels may lie further from one edge or both than is given, and one just inside the true gap may be missed."]}, "run_times": {"this_property": ["Our DFT code, r²SCAN single point (28 atoms, 12 k-points): 19 s on 4 vCPUs (Intel Xeon).", "Our DFT code, r²SCAN single point (28 atoms, 54 k-points): 11 s on 16 vCPUs (AMD EPYC).", "Our DFT code, r²SCAN single point with band energies, 3 runs (28 atoms): from 14 s (24 k-points, bands at 4 k-points) to 52 s (12 k-points, bands at 49 k-points) on 16 vCPUs (Intel Xeon), summing to 99 s.", "Our DFT code, HSE06 single point with band energies (28 atoms, 12 k-points, bands at 3 k-points): 6.1 min on 32 vCPUs (Intel Xeon).", "Our DFT code, r²SCAN DFPT Γ-point phonons, permittivity and Born charges with their ground state (28 atoms, 24 k-points, 72-point k-mesh for the density and further k-points of its own for the field's response): 9.6 min on 16 vCPUs (Intel Xeon).", "Our DFT code, r²SCAN DFPT Γ-point phonons with their ground state (28 atoms, 72 k-points): 7.7 min on 16 vCPUs (Intel Xeon).", "pydefect, finite-size charge corrections, 18 runs: 2 to 4 s each on 4 vCPUs, summing to 46 s.", "Its runs, timed or not, include those on the perfect crystal, and the semilocal search for the defect's structures."]}}